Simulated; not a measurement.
{"material": "amorphous SiO₂/largely crystalline HfO₂ with an oxide layer of 75% Ta and 25% Al", "family": "dipole layers between amorphous silica and largely crystalline hafnia", "design": {"dopant": "Al", "codopant": "Ta", "share": 75}, "added_cations_1e14_per_cm2": {"Al": 1.81, "Ta": 5.44}, "method": "Learned potentials made this structure. NEP89 quenched the two films, and PET-MAD relaxed them, and then, with every mass set to 25 u, melted the middle of the stack at 5000 K, held it at 3200 K for 4.5 ps, cooled it to 1400 K in 9 ps and then to 100 K, and relaxed it. r²SCAN at 500 eV (PAW, Γ point, dipole correction) then relaxed it for up to 12 steps, towards 0.12 eV/Å. Atoms tagged 0 stayed where the potentials put them, and those tagged 2 moved as one body. The undoped stacks' and crystalline oxides' values were calculated beforehand in the DFT code, with the same PAW files. A threshold shift is the vacuum step of a blank, which is the same stack with a layer of HfO₂, less this stack's.", "check_against_measurements": "This method missed its check: for six elements, differences between mean shifts were 0.32 V off, where 0.25 was allowed and predicting no change gives 0.44. That supports a large change's direction, and not its size. The other quantities are unchecked. Measured with Al alone, in other stacks: +40 mV for each 10¹⁴/cm² (Suarez-Segovia et al., IEEE Electron Device Letters), and +0.12 V for 0.56 nm of its oxide (Zheng et al., IEEE Transactions on Electron Devices, 2022).", "limits": "There is no silicon channel, gate metal or fixed charge, and the layer was put at the interface by hand. The potentials have no explicit long-range electrostatics. PET-MAD's energies favour large dipoles more than r²SCAN's do, so it probably exaggerates differences between layers. The slab's free faces can set its gap. The melt's height is fixed by an assumed volume for each oxide, which the added thickness mostly repeats.", "note": "This is one small glass. Its step scatters from glass to glass by 0.6 to 1.2 V, depending on the layer, so only the mean of many is a prediction. A state's shares are as the DFT code divides it among the atoms, and another division would give other shares.", "zero_of_the_shifts": "The blank only adds HfO₂ to HfO₂, which should shift nothing, yet its vacuum step lies 0.26 ± 0.05 V from that of the stack with no layer, for an unknown cause. So the zero of these shifts is unsure by about that much, and those from the blank were mostly more negative than the measured ones.", "threshold_shift_of_all_cells_V": {"mean": 0.017, "standard_error": 0.079, "cells": 126, "mean_from_the_stack_with_no_layer": 0.278}, "r2SCAN": {"vacuum_step_hafnia_less_silica_eV": -1.08, "slab_gap_eV": 3.677, "highest_filled_state_shares": {"O": 0.95, "Si": 0.0, "Hf": 0.05, "Ta": 0.0, "Al": 0.0}, "lowest_empty_state_shares": {"O": 0.36, "Si": 0.0, "Hf": 0.07, "Ta": 0.57, "Al": 0.0}, "threshold_shift_V": -0.285, "largest_force_left_eV_per_angstrom": 0.107, "dopants": {"Al": {"effective_coordination_number": 3.98, "oxygen_bond_angstrom": 1.751, "share_of_its_oxygens_on_Si": 0.12, "share_of_its_oxygens_on_Hf": 0.38}, "Ta": {"effective_coordination_number": 4.56, "oxygen_bond_angstrom": 1.904, "share_of_its_oxygens_on_Si": 0.2, "share_of_its_oxygens_on_Hf": 0.52}}, "Si_O_Si_bridges": 44, "oxygens_on_one_Si": 8, "O_O_bonds": 0}, "structure_from_the_learned_potentials": {"cell_angstrom": [10.5, 10.5, 30.0], "elements": "O O O O O Si Si O Si Si Si Si O O O O O O Si O O O Si O Si Si O Si Si O O O O O O Si O O O O Si O O O O Si Si Si O O O Si Si Si O O O O O O O Si O O O Si O O Si Si O O Hf O O O Hf Hf O O O O Hf O O Hf O O Hf O Hf O O O Hf O O O O O Hf Hf O O O O O O O Hf O O O O O O O Hf Hf Hf Hf O O O O O Hf O O Hf Hf O O Hf Hf O O Hf Hf O Hf Hf O O O O Ta Ta O O Ta O O O O O Al O O O Ta Ta Ta O O O O O O Al", "tags": "00011101110100101100001110110011101000110001010010101100001001111000111112211211212111211122221112222112222221121112112221112222221211211211122111111111111111111111111111", "positions_angstrom": [[0.65, 7.372, 8.889], [7.923, 1.244, 9.118], [8.606, 9.774, 6.105], [2.364, 3.269, 13.403], [0.698, 9.429, 10.697], [8.038, 6.699, 10.228], [7.054, 9.508, 6.547], [6.908, 6.717, 11.37], [8.075, 2.816, 9.469], [6.098, 6.262, 12.709], [3.577, 5.791, 7.48], [0.942, 8.67, 13.718], [9.646, 9.429, 8.412], [1.666, 3.479, 5.553], [9.0, 7.991, 10.403], [0.365, 2.667, 7.651], [0.311, 4.121, 12.197], [4.708, 7.122, 12.632], [6.63, 6.561, 7.283], [2.725, 1.775, 7.174], [2.504, 6.864, 6.88], [7.392, 6.573, 8.727], [2.232, 4.482, 14.514], [3.151, 0.158, 11.049], [5.569, 3.71, 11.334], [6.426, 0.661, 8.855], [5.625, 0.404, 10.226], [9.349, 4.214, 11.482], [10.016, 9.482, 6.844], [9.395, 3.806, 5.78], [9.333, 2.949, 10.463], [9.043, 5.457, 10.513], [4.937, 0.017, 12.842], [0.58, 0.2, 6.661], [4.759, 2.348, 11.718], [1.262, 1.297, 7.664], [8.175, 3.65, 8.093], [7.003, 2.709, 5.854], [6.822, 3.313, 10.394], [4.692, 4.705, 10.425], [0.353, 3.848, 6.504], [1.536, 0.612, 9.093], [5.041, 6.431, 7.571], [0.764, 8.969, 15.366], [3.737, 4.37, 6.734], [3.131, 6.895, 12.754], [5.783, 1.675, 6.163], [3.136, 2.977, 6.169], [0.714, 4.683, 14.983], [4.432, 2.27, 5.436], [0.413, 10.142, 13.314], [7.929, 3.869, 6.506], [3.121, 5.032, 10.406], [1.582, 0.316, 10.668], [6.676, 9.743, 8.12], [6.801, 7.912, 6.378], [5.627, 1.62, 7.797], [6.175, 0.134, 5.721], [0.022, 7.24, 17.242], [0.434, 5.36, 7.121], [0.163, 8.031, 6.428], [10.294, 8.566, 9.627], [1.107, 1.575, 11.588], [5.826, 4.635, 12.641], [2.395, 8.312, 13.096], [0.928, 6.899, 7.334], [2.892, 5.455, 8.911], [7.207, 5.324, 6.396], [4.602, 0.751, 11.422], [1.546, 3.074, 11.995], [2.363, 3.648, 10.731], [2.614, 6.226, 11.373], [9.44, 3.937, 14.498], [1.584, 10.467, 22.551], [10.329, 8.073, 24.561], [6.05, 4.142, 18.558], [5.109, 4.848, 20.464], [3.332, 1.384, 23.035], [1.669, 8.785, 18.913], [10.413, 9.161, 20.672], [6.833, 0.014, 24.506], [0.04, 1.198, 20.928], [10.33, 6.632, 23.038], [4.153, 5.81, 18.369], [5.081, 8.338, 19.017], [8.59, 4.964, 20.493], [5.08, 7.747, 22.748], [1.347, 1.067, 18.78], [3.234, 7.542, 19.334], [3.373, 0.964, 20.961], [5.081, 9.22, 24.136], [8.592, 5.219, 22.552], [3.331, 0.015, 24.508], [8.578, 7.745, 22.75], [1.733, 10.281, 20.432], [6.59, 1.08, 20.738], [8.866, 5.661, 15.665], [6.827, 8.073, 24.564], [5.081, 2.498, 22.744], [6.832, 5.263, 24.507], [5.081, 3.97, 24.135], [1.746, 4.741, 20.432], [6.581, 1.542, 17.553], [10.334, 5.264, 24.512], [3.331, 5.265, 24.509], [3.332, 8.075, 24.562], [8.592, 10.467, 22.552], [1.583, 5.217, 22.552], [10.333, 0.013, 24.509], [10.47, 7.624, 19.229], [8.67, 8.709, 18.891], [8.582, 2.496, 22.749], [3.506, 6.293, 20.915], [9.123, 0.509, 16.161], [10.106, 6.406, 20.878], [1.58, 7.745, 22.751], [8.736, 3.568, 18.799], [6.98, 7.63, 19.112], [3.33, 6.635, 23.037], [6.829, 6.634, 23.038], [1.582, 9.22, 24.137], [3.152, 4.23, 15.824], [1.182, 3.6, 18.764], [3.843, 2.717, 17.875], [5.086, 10.471, 22.551], [10.333, 2.823, 24.559], [8.582, 9.219, 24.137], [6.83, 2.824, 24.561], [1.584, 2.496, 22.748], [1.584, 3.969, 24.136], [8.637, 10.102, 20.444], [3.334, 2.823, 24.561], [6.891, 3.783, 20.835], [7.645, 4.927, 17.174], [6.83, 1.386, 23.036], [10.318, 3.756, 20.823], [1.584, 6.271, 19.201], [8.585, 3.969, 24.136], [4.937, 10.084, 20.439], [6.856, 9.124, 20.592], [7.067, 2.327, 19.26], [10.333, 1.382, 23.035], [5.082, 5.22, 22.55], [8.795, 1.137, 19.126], [5.915, 4.603, 16.079], [0.004, 7.337, 13.695], [4.463, 4.398, 17.176], [2.933, 1.162, 17.52], [8.439, 4.202, 12.812], [8.458, 6.066, 18.78], [0.119, 0.533, 15.089], [8.3, 3.222, 16.039], [8.369, 8.402, 15.55], [6.731, 1.069, 14.832], [6.747, 6.868, 17.124], [6.765, 6.364, 20.735], [6.776, 7.61, 15.509], [3.483, 3.779, 20.466], [2.806, 5.877, 13.95], [10.153, 2.101, 14.205], [9.845, 7.349, 15.562], [10.393, 2.421, 19.401], [5.234, 0.052, 14.701], [3.941, 0.709, 15.85], [5.583, 8.883, 15.338], [3.308, 8.923, 20.854], [6.787, 6.646, 14.083], [3.864, 0.039, 18.612], [1.478, 1.165, 16.168], [7.696, 1.547, 16.229]]}, "structure_after_r2SCAN": {"cell_angstrom": [10.5, 10.5, 30.0], "elements": "O O O O O Si Si O Si Si Si Si O O O O O O Si O O O Si O Si Si O Si Si O O O O O O Si O O O O Si O O O O Si Si Si O O O Si Si Si O O O O O O O Si O O O Si O O Si Si O O Hf O O O Hf Hf O O O O Hf O O Hf O O Hf O Hf O O O Hf O O O O O Hf Hf O O O O O O O Hf O O O O O O O Hf Hf Hf Hf O O O O O Hf O O Hf Hf O O Hf Hf O O Hf Hf O Hf Hf O O O O Ta Ta O O Ta O O O O O Al O O O Ta Ta Ta O O O O O O Al", "tags": "00011101110100101100001110110011101000110001010010101100001001111000111112211211212111211122221112222112222221121112112221112222221211211211122111111111111111111111111111", "positions_angstrom": [[0.65, 7.372, 8.889], [7.923, 1.244, 9.118], [8.606, 9.774, 6.105], [2.442, 3.239, 13.381], [0.699, 9.395, 10.672], [8.052, 6.635, 10.228], [7.054, 9.508, 6.547], [6.899, 6.612, 11.34], [8.12, 2.796, 9.454], [6.209, 6.089, 12.716], [3.577, 5.791, 7.48], [1.062, 8.37, 13.653], [9.646, 9.429, 8.412], [1.666, 3.479, 5.553], [9.004, 7.934, 10.395], [0.365, 2.667, 7.651], [0.306, 3.983, 12.274], [4.874, 7.027, 12.798], [6.63, 6.561, 7.283], [2.725, 1.775, 7.174], [2.504, 6.864, 6.88], [7.392, 6.573, 8.727], [2.332, 4.391, 14.552], [3.168, 0.066, 11.016], [5.58, 3.532, 11.309], [6.426, 0.661, 8.855], [5.643, 0.326, 10.206], [9.362, 4.094, 11.496], [10.016, 9.482, 6.844], [9.395, 3.806, 5.78], [9.429, 2.916, 10.384], [9.044, 5.395, 10.603], [4.996, -0.287, 12.75], [0.58, 0.2, 6.661], [4.807, 2.171, 11.775], [1.262, 1.297, 7.664], [8.175, 3.65, 8.093], [7.003, 2.709, 5.854], [6.902, 3.227, 10.441], [4.692, 4.387, 10.276], [0.353, 3.848, 6.504], [1.536, 0.612, 9.093], [5.041, 6.431, 7.571], [0.972, 8.559, 15.302], [3.737, 4.37, 6.734], [3.304, 6.744, 12.81], [5.783, 1.675, 6.163], [3.136, 2.977, 6.169], [0.774, 4.664, 14.941], [4.432, 2.27, 5.436], [0.475, 9.835, 13.296], [7.929, 3.869, 6.506], [3.17, 4.88, 10.354], [1.603, 0.259, 10.656], [6.676, 9.743, 8.12], [6.801, 7.912, 6.378], [5.627, 1.62, 7.797], [6.175, 0.134, 5.721], [0.411, 6.641, 17.163], [0.434, 5.36, 7.121], [0.163, 8.031, 6.428], [10.279, 8.548, 9.619], [1.152, 1.478, 11.644], [5.779, 4.513, 12.571], [2.544, 8.161, 13.023], [0.928, 6.899, 7.334], [2.892, 5.455, 8.911], [7.207, 5.324, 6.396], [4.635, 0.584, 11.43], [1.581, 2.992, 12.01], [2.294, 3.566, 10.684], [2.848, 6.021, 11.444], [9.561, 3.577, 14.439], [1.874, 9.725, 22.527], [10.618, 7.33, 24.537], [6.292, 3.472, 18.47], [5.39, 4.157, 20.421], [3.621, 0.642, 23.011], [1.988, 8.114, 18.878], [10.726, 8.428, 20.647], [7.122, -0.728, 24.482], [0.279, 0.458, 20.907], [10.619, 5.89, 23.014], [4.502, 5.193, 18.425], [5.37, 7.722, 19.019], [8.87, 4.27, 20.45], [5.37, 7.005, 22.724], [1.63, 0.377, 18.815], [3.541, 6.88, 19.345], [3.654, 0.269, 20.953], [5.37, 8.478, 24.112], [8.881, 4.476, 22.528], [3.62, -0.727, 24.483], [8.867, 7.002, 22.726], [2.031, 9.581, 20.422], [6.867, 0.392, 20.685], [8.982, 5.177, 15.651], [7.116, 7.331, 24.54], [5.37, 1.756, 22.72], [7.122, 4.521, 24.483], [5.37, 3.228, 24.111], [2.029, 4.055, 20.4], [6.802, 0.917, 17.505], [10.623, 4.522, 24.487], [3.62, 4.523, 24.485], [3.621, 7.332, 24.538], [8.881, 9.725, 22.528], [1.873, 4.475, 22.528], [10.622, -0.73, 24.485], [10.791, 6.943, 19.173], [8.979, 8.015, 18.874], [8.871, 1.754, 22.725], [3.775, 5.581, 20.905], [9.159, 0.044, 15.946], [10.401, 5.675, 20.81], [1.87, 7.003, 22.727], [9.041, 2.869, 18.799], [7.263, 6.983, 19.122], [3.619, 5.893, 23.012], [7.118, 5.892, 23.014], [1.871, 8.478, 24.113], [3.19, 4.009, 15.873], [1.456, 2.918, 18.75], [4.043, 2.09, 17.624], [5.375, 9.729, 22.527], [10.622, 2.081, 24.535], [8.871, 8.477, 24.113], [7.119, 2.082, 24.536], [1.873, 1.753, 22.723], [1.873, 3.227, 24.112], [8.968, 9.406, 20.413], [3.623, 2.081, 24.537], [7.168, 3.088, 20.761], [7.766, 4.393, 17.112], [7.12, 0.644, 23.012], [10.607, 3.033, 20.836], [1.895, 5.588, 19.163], [8.874, 3.227, 24.112], [5.242, 9.418, 20.415], [7.178, 8.433, 20.593], [7.364, 1.646, 19.207], [10.622, 0.64, 23.011], [5.372, 4.478, 22.526], [9.08, 0.438, 19.082], [6.02, 4.083, 15.999], [0.203, 7.007, 13.534], [4.618, 3.843, 17.129], [3.151, 0.494, 17.49], [8.454, 3.87, 12.814], [8.67, 5.377, 18.725], [0.262, 0.148, 15.076], [8.418, 2.747, 15.932], [8.785, 7.789, 15.601], [6.69, 0.795, 14.747], [6.963, 6.343, 17.084], [7.055, 5.668, 20.719], [7.146, 7.166, 15.513], [3.77, 3.086, 20.368], [2.956, 5.792, 14.064], [10.5, 1.839, 14.303], [10.249, 6.717, 15.473], [10.666, 1.736, 19.402], [5.367, -0.438, 14.602], [3.987, -0.037, 15.77], [6.039, 8.508, 15.262], [3.607, 8.238, 20.848], [7.047, 6.283, 14.036], [4.169, -0.544, 18.602], [1.569, 0.653, 16.285], [7.768, 1.096, 16.097]]}, "run_times": ["melt and quench of 2 cells with the learned potential PET-MAD, 64 runs (170 atoms): 2,696 to 5,265 s each on 4 vCPUs (AMD EPYC, Intel Xeon).", "r²SCAN relaxation, 128 runs (170 atoms): 122 to 1,030 s each on 16 vCPUs (AMD EPYC, Intel Xeon).", "HSE06 single point, 4 runs (170 atoms): 577 to 1,175 s each on 16 vCPUs (Intel Xeon)."]}